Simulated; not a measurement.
{"formula": "RaHfF6", "space_group": "R-3m", "property": "band gap", "method": {"name": "HSE06, without phonons or spin–orbit coupling, but for the values that name the coupling", "program": "dft"}, "notes": ["The change that spin–orbit coupling makes to the gap is from HSE06 made self-consistent with it.", "The remaining notes are on the crystal's structure and ground state.", "Nearly all the compounds of Ra from which the hull is built are copies of like elements' compounds, so a missing competing phase is likelier than usual."], "structure": {"cell": {"a": 7.674, "c": 7.644}, "sites": [["Ra", "3a", 0, 0, 0], ["Hf", "3b", 0, 0, 0.5], ["F", "18h", 0.1187, 0.8813, 0.6611]], "relaxed_in": "r²SCAN", "starting_structure": "a guess, made by putting other elements into another crystal's structure, with its cell estimated from like compounds, by learned potentials and a fit to DFT's volumes"}, "values": {"band_gap_eV": 9.18, "gap_type": "direct", "valence_top_at": "Γ", "conduction_bottom_at": "Γ", "least_direct_gap_eV": 9.18, "band_gap_with_spin_orbit_eV": 9.18, "least_direct_gap_with_spin_orbit_eV": 9.18}, "ground_state": {"method": "r²SCAN", "program": "dft", "energy_above_hull_meV_per_atom": 0, "band_gap_eV": 7.78, "band_gap_with_spin_orbit_eV": 7.78, "magnetic_order": "none"}, "notes_on_the_results": {"on_the_method": {"known_error": "In our tests on 19 halides to which it gave over 6 eV, HSE06 was 2 eV narrower than the measured gap on average."}}, "run_times": {"this_property": ["HSE06 single point with band energies (8 atoms, 54 k-points, bands at 2 k-points): 18 s on 16 vCPUs (Intel Xeon).", "HSE06 single point (8 atoms, 54 k-points): 5 s on 16 vCPUs (AMD EPYC).", "HSE06+SOC single point (8 atoms, 54 k-points): 35 min on 16 vCPUs (Intel Xeon).", "Together these used 9.4 vCPU-hours."]}}